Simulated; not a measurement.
{"formula": "La7Pt2Au2", "space_group": "Imm2", "property": "Bader charges", "method": {"name": "r²SCAN, with Bader's analysis of the density", "program": "our DFT code", "known_error": "In our tests on over 100 crystals, our DFT code's and VASP's mean charges of an element differed by 0.01 e in the median, and by about 0.3 e at most, in perchlorates, where our DFT code's match a calculation with all the electrons."}, "notes": ["Sites are numbered by element in the order of the structure's list, and are given only where an element's atoms differ by 0.05 e or more.", "A Bader charge is not an oxidation state: in a salt it's usually smaller, and in an alloy it also counts how the atoms share the space.", "Our own script averages the atoms' charges, and gives any maximum of the density on a bond between two like atoms of a non-metal or metalloid to those atoms.", "Electrons between the atoms, as in an electride, count as an atom's unless the density has a maximum there.", "The values leave out spin–orbit coupling.", "The remaining notes are on the crystal's structure and ground state.", "r²SCAN can give a metal moments that are too large, or that the real one lacks, and can choose the wrong order."], "values": {"mean_charges_e": {"La": 1.13, "Pt": -2.04, "Au": -1.93}, "charges_of_unlike_sites_e": {"La1": 0.98, "La2": 1.29, "La3": 1.01, "La4": 1.18, "Pt1": -2.01, "Pt2": -2.07}, "mean_basin_volumes_Å3": {"La": 27.6, "Pt": 35.0, "Au": 36.9}}, "structure": {"cell": {"a": 4.082, "b": 16.436, "c": 10.041}, "sites": [["La", "2a", 0, 0, 0], ["La", "4d", 0, 0.1067, 0.3664], ["La", "4d", 0, 0.307, 0.581], ["La", "4d", 0, 0.384, 0.2178], ["Pt", "2a", 0, 0, 0.6295], ["Pt", "2b", 0, 0.5, 0.7136], ["Au", "4d", 0, 0.2382, 0.8717]], "relaxed_in": "r²SCAN", "starting_structure": "a calculated one from the Alexandria database"}, "ground_state": {"method": "r²SCAN", "program": "our DFT code", "energy_above_hull_meV_per_atom": 43, "magnetic_order": "ferromagnetic", "kind_of_order_is_decided_in_this_method": false}, "run_times": {"this_property": ["Our DFT code, r²SCAN single point with Bader charges, 2 runs (11 atoms, 288 k-points, spin-polarised): 2.0 to 3.7 min each on 16 vCPUs (AMD EPYC)."]}}